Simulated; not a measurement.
{"formula": "Ba2AuAl6Si4", "space_group": "R-3m", "property": "electric field gradients and quadrupole couplings", "method": {"name": "r²SCAN", "program": "dft", "known_error": "These runs use's own PAW data, which differ from the ground state's."}, "notes": ["The gradients are for atoms at rest. Vzz is the tensor's principal value of largest size. A coupling is the size of eQVzz/h, for the isotope's tabulated quadrupole moment Q (Stone, IAEA, INDC(NDS)-0833, 2021). A site's number counts its element's sites in the structure's order.", "Spin–orbit coupling is left out, which can move the gradients at and beside Au. In our tests it moved some heavy elements' by next to nothing, and Bi's in Bi₂Se₃ by over half."], "caution": "Some of these results are doubtful; see the notes after them.", "structure": {"cell": {"a": 4.226, "c": 57.499}, "sites": [["Ba", "6c", 0, 0, 0.4321], ["Au", "3a", 0, 0, 0], ["Al", "6c", 0, 0, 0.0458], ["Al", "6c", 0, 0, 0.183], ["Al", "6c", 0, 0, 0.318], ["Si", "6c", 0, 0, 0.1379], ["Si", "6c", 0, 0, 0.2739]], "relaxed_in": "r²SCAN", "starting_structure": "a calculated one, made by putting other elements into a structure from the Materials Project or the Crystallography Open Database and relaxing it with the learned potential PET-OMat"}, "values": {"sites": {"Ba": {"Vzz_1e21_V_per_m2": -5.63, "asymmetry": 0.0, "isotope": "137Ba", "quadrupole_coupling_size_MHz": 32.1, "highest_NQR_line_MHz": 16.1}, "Au": {"Vzz_1e21_V_per_m2": -5.92, "asymmetry": 0.0, "Vzz_axis": "along c (towards a neighbouring Al)", "isotope": "197Au", "quadrupole_coupling_size_MHz": 78.3, "highest_NQR_line_MHz": 39.2}, "Al1": {"Vzz_1e21_V_per_m2": -0.68, "asymmetry": 0.0, "isotope": "27Al", "quadrupole_coupling_size_MHz": 2.41, "highest_NQR_line_MHz": 0.724}, "Al2": {"Vzz_1e21_V_per_m2": 0.18, "asymmetry": 0.0, "isotope": "27Al", "quadrupole_coupling_size_MHz": 0.639, "highest_NQR_line_MHz": 0.192}, "Al3": {"Vzz_1e21_V_per_m2": 0.04}, "Si1": {"Vzz_1e21_V_per_m2": -0.23, "asymmetry": 0.0}, "Si2": {"Vzz_1e21_V_per_m2": -1.82, "asymmetry": 0.0}}}, "ground_state": {"method": "r²SCAN", "program": "dft", "energy_above_hull_meV_per_atom": 17, "magnetic_order": "none"}, "notes_on_the_results": {"notes": ["By Löwdin's projections in the DFT code, Au's d orbitals hold 9.49 electrons, and dxy + dx²−y² − (dxz + dyz)/2 − dz² is 0.00, with z along the axis of Vzz. These counts move charge from anions to cations, so they compare only between sites with like neighbours, and to about 0.03 electron. A positive imbalance makes Vzz more positive, but uneven p orbitals, which aren't counted, often outweigh it.", "The gradient at Au is less sure than the known error says. Those of linear gold(I) were 11 to 38% too small, and those of square-planar gold(III) up to 1.9 mm/s off, most of all where the measured one is near zero.", "At Ba, Al1, Al2, Al3, Si1 and Si2, a coarser mesh of k-points may change the gradient by up to a quarter, or by 0.04 × 10²¹ V/m² where it is small.", "At Al3 the asymmetry comes out as 0.00, and 27Al's coupling and highest NQR line as 0.13 and 0.039 MHz. Only Vzz is given as a value, and it shows only that the gradient is near zero, since in a metal so small a one may be mostly the k-mesh's noise."]}, "run_times": {"this_property": ["r²SCAN single point with electric field gradients (13 atoms, 675 k-points): 58 s on 4 vCPUs (Intel Xeon).", "r²SCAN single point with electric field gradients on a coarser k-mesh as a check (13 atoms, 361 k-points): 51 s on 4 vCPUs (Intel Xeon).", "r²SCAN single point (13 atoms, 361 k-points): 18 s on 4 vCPUs (AMD EPYC).", "Together these used 8.5 vCPU-minutes."]}}